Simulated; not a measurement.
{"what": "Modifying a surface, as before an etch: added O, on bare Al(111)", "coverage": "12 O atoms in the cell, which is 14.5 per nm², or 1 for each (1×1) cell of the unreconstructed face", "series": "The coverage changes, through 1, 3, 4, 6, 9, 12, 18 and 24 in the cell.", "method": "Plane-wave PAW DFT in our DFT code, with a smooth cutoff centred on 570 eV, a shifted 4×4 mesh, a dipole correction, and Gaussian smearing of 0.2 eV, extrapolated to zero. Slabs and gases were relaxed in r²SCAN+rVV10. RPBE and rev-vdW-DF2 are single points on the r²SCAN+rVV10 structures and lattice, and of those only rev-vdW-DF2 has dispersion. The cell keeps the untreated lattice, so a modified layer can be strained. Energies have no zero-point, thermal or spin–orbit terms, and none is a barrier. Each slab's energy had a search for lower electronic states, spin-polarised ones included. Each gas is the lowest of a few shapes, in each functional's own lowest spin, which needn't be the measured ground state.", "starting_surface": "Al₆₀, over 82.7 Å². The slab was cut from the bulk crystal, with 5 atomic layers. The lowest 2 are held at the bulk's places.", "search": "Basin hopping with short anneals, on the learned potentials PET-MAD-XS and PET-MAD-S (1.6), which have no spin, tried 20,474 structures, with the added atoms on the surface, in its bonds and beneath it. The lowest structures with other added elements were also tried here, first on a learned potential. The surface's own atoms could move, but none was added or lost. A structure didn't count if a molecule had come off, if two like added atoms had bonded, if one lay among the held atoms, or if it stood over 6 Å above the starting top. DFT calculated 16 of them and relaxed 2, with PET-MAD-S choosing the optimiser's steps. DFT ranked them without spin, apart from the few that had a search for lower states. The lowest in this cell needn't be the real surface's form, nor one that it can reach.", "known_errors": "This kind's check against measurements passed for structures, and missed for energies and levels. In r²SCAN+rVV10, 25 bond lengths of adatoms on metals, Si and Ge were off by a mean 1.3% (0.03 Å), and the commonest site was right in all 30 layers, though for I on Ni(100) the lowest structure was a rebuilt one, and not the measured overlayer. It overbound H, O, Cl and I on metals by a mean 12% of the bond to the free atom (0.41 eV in 14 cases, against a mark of 8%), and by 28% in the four with a halogen. On those 14, rev-vdW-DF2 erred by 12% and RPBE by 5%. They take the lowest calculated coverage, which can be below the measured one. In r²SCAN+rVV10, eight changes of a work function, ionisation energy or electron affinity were off by a mean 38% (0.51 eV, against a mark of 25%), and 11 of 12 measured signs were right. The largest error was 87% (2.6 eV), for O on diamond, where the search found a rebuilt layer that the real surface needn't have. Against nine measured enthalpies of reactions among main-group gases, the bare electronic energies were off by a mean 2% (0.16 eV) in r²SCAN+rVV10, 8% in RPBE, 5% in rev-vdW-DF2 and 2% in HSE06. Against four of tungsten's fluorides, which also lack spin–orbit coupling, r²SCAN+rVV10 overbound by a mean 7% (0.9 eV). Removal energies haven't been checked against measurements, and aren't etch rates. They can jump by several eV between coverages, with how well the hole heals. Of about 1,600 whose remaining atoms another calculation also reached, a fifth were over 10% lower with the rest in its lowest known form. RPBE's removal energies can be far below the others'. In one test each on Si, TiN and HfO₂, relaxing the slabs in RPBE at its own volume raised them by 1, 5 and 19% (up to 0.65 eV), which closed under a fifth of that difference. A second search, twice as hard and from another seed, ended over 0.05 eV a cell above or below the first in 3 of 78 plain overlayers, and in 33 of 76 rebuilt layers. Those 33 differed by a median 3% of the mean reaction energy (0.04 eV), and four by over 10%. On the same structures and one k-point, VASP differed from our DFT code by a mean 0.7% in both 173 reaction energies (0.01 eV) and 100 removal energies (0.03 eV).", "lowest_structure_in_r²SCAN+rVV10": "The added atoms lie on the surface, and break none of its back bonds.", "reaction_energies_eV (negative is downhill)": [{"reaction": "1/2 O₂(g) → O(surface)", "mean_from_the_starting_surface": {"r²SCAN+rVV10": -5.1, "RPBE": -4.26, "rev-vdW-DF2": -4.85}, "methods_on_its_sign": "they agree", "mean_from_9_to_12_in_the_cell": {"r²SCAN+rVV10": -5.43, "RPBE": -4.49, "rev-vdW-DF2": -5.12}}, {"reaction": "O(g) → O(surface)", "mean_from_the_starting_surface": {"r²SCAN+rVV10": -7.93, "RPBE": -7.15, "rev-vdW-DF2": -7.93}, "methods_on_its_sign": "they agree"}, {"reaction": "H₂O(g) → O(surface) + H₂(g)", "mean_from_the_starting_surface": {"r²SCAN+rVV10": -2.61, "RPBE": -1.9, "rev-vdW-DF2": -2.43}, "methods_on_its_sign": "they agree"}], "taking_off_an_atom": {"about": "The energy to take one atom of the surface into the gas, alone or with ligands from within 5 Å. PET-MAD-S ranked up to 12 unlike atoms that have enough within that reach, mostly with only their own and the nearest others, and DFT relaxed what the easiest of those left behind. That had no further search, so each value is an upper bound on its reaction's energy in this cell. A lone atom was taken from a modified site. Bonds and moves are net changes, since a like atom can drop into the hole. Only these products were tried.", "from_this_surface": [{"leaves_as": "Al(g)", "its_unpaired_electrons_in_r²SCAN+rVV10": 1, "energy_eV": {"r²SCAN+rVV10": 6.51, "RPBE": 5.19, "rev-vdW-DF2": 5.58}, "methods_on_the_sign": "they agree", "bonds_cut": {"Al–Al": 9, "Al–O": 3}, "net_bonds_gained_by_the_rest": {"Al–Al": -5}, "atoms_tried": 1, "largest_move_of_the_rest_Å": 1.33}, {"leaves_as": "AlO(g)", "its_unpaired_electrons_in_r²SCAN+rVV10": 1, "energy_eV": {"r²SCAN+rVV10": 8.65, "RPBE": 6.87, "rev-vdW-DF2": 7.59}, "methods_on_the_sign": "they agree", "bonds_cut": {"Al–Al": 9, "Al–O": 4}, "its_ligands": "It had 1 of its 1 ligand already.", "atoms_tried": 1, "largest_move_of_the_rest_Å": 0.29}], "from_the_starting_surface": [{"leaves_as": "Al(g)", "its_unpaired_electrons_in_r²SCAN+rVV10": 1, "energy_eV": {"r²SCAN+rVV10": 4.39, "RPBE": 3.73, "rev-vdW-DF2": 3.83}, "methods_on_the_sign": "they agree", "bonds_cut": {"Al–Al": 9}, "atoms_tried": 1, "largest_move_of_the_rest_Å": 0.04}]}, "the_modified_layer": {"about": "All in r²SCAN+rVV10, as means over each group. For the surface's own atoms, two numbers are the values before and after the modification. Bonds are judged by distance. A back bond joins two of the starting surface's atoms, other than H and terminal groups, and counts as broken once it's 25% longer or another atom has gone into it. ICOHP (more negative for a stronger covalent bond, and not a bond energy) and the bond order ICOBI come from our DFT code's own, still provisional projection, and compare only between bonds of the same elements. Bader's charges are left out where their basins are in doubt. Löwdin's depend on the projection, and show only trends.", "added_atoms": [{"atoms": "12 O, bonded to 3 Al, in an fcc hollow", "height_over_those_Å": 0.72, "Bader_charge_e": -1.78, "Löwdin_charge_e": -0.81, "O–Al": {"length_Å": 1.78, "ICOHP_eV": -5.57, "ICOBI": 0.5}}], "lowest_and_highest_added_atom_over_the_starting_top_Å": [0.75, 0.75], "mean_distance_to_the_nearest_like_added_atom_Å": {"O": 2.82}, "the_surface's_atoms": [{"atoms": "12 Al, bonded to 3 O of the added atoms", "rise_Å": 0.04, "Bader_charge_e": [0.01, 2.1], "change_of_Löwdin_charge_e": 0.96, "back_bonds_an_atom": {"before": 9.0, "kept": 9.0}, "kept_back_bonds": {"to": "Al", "length_Å": [2.833, 2.846], "ICOHP_eV": [-1.97, -1.13], "ICOBI": [0.305, 0.12]}}], "broken_back_bonds_in_the_cell": 0}, "levels_eV": {"work_function_before_and_after": {"r²SCAN+rVV10": [4.19, 5.0], "RPBE": [4.02, 4.72], "rev-vdW-DF2": [4.24, 5.09]}, "its_change": {"r²SCAN+rVV10": 0.81, "RPBE": 0.7, "rev-vdW-DF2": 0.85}}, "other_structures": {"others_that_r²SCAN+rVV10_relaxed_to_within_0.01_to_0.2_eV_a_cell": 0, "some_with_other_sites_or_bonds (which needn't be the next lowest)": [{"r²SCAN+rVV10_energy_above_this_one_eV_a_cell": 1.0, "added_atoms": "9 O bonded to 3 Al; 3 O bonded to 3 Al, with at least one of those over 0.6 Å above it. Broken bonds of the surface's own: 15."}]}, "structure": {"about": "Relaxed in r²SCAN+rVV10, in Cartesian Å, and without its 36 deepest atoms.", "cell": [[9.77, 0.0, 0.0], [-4.885, 8.461, 0.0], [0.0, 0.0, 29.0]], "added": ["O 7.32 1.39 12.05", "O 7.32 4.21 12.05", "O -0.01 2.80 12.05", "O 4.87 5.62 12.05", "O 2.43 7.03 12.05", "O 4.87 8.44 12.05", "O -0.01 5.62 12.05", "O 2.43 1.39 12.05", "O 4.87 2.80 12.05", "O 2.43 4.21 12.05", "O -2.45 7.03 12.05", "O -0.01 8.44 12.05"], "others": ["Al -0.83 4.21 11.33", "Al 8.94 1.39 11.33", "Al 1.62 8.44 11.33", "Al 6.50 5.62 11.33", "Al 6.50 2.80 11.33", "Al -3.27 8.44 11.33", "Al 1.62 2.80 11.33", "Al 1.62 5.62 11.33", "Al 4.06 1.39 11.33", "Al 4.06 7.03 11.33", "Al 4.06 4.21 11.33", "Al -0.83 7.03 11.33", "Al 8.13 2.81 8.93", "Al 0.81 1.40 8.93", "Al 3.25 8.45 8.93", "Al 5.69 4.22 8.93", "Al -1.64 5.63 8.93", "Al 0.81 4.22 8.93", "Al 0.81 7.04 8.93", "Al 3.25 5.63 8.93", "Al 5.69 7.04 8.93", "Al -1.64 8.45 8.93", "Al 5.69 1.40 8.93", "Al 3.25 2.81 8.93"]}, "run_times": ["r²SCAN+rVV10 relaxation of the starting surface in our DFT code, with other functionals' single points (60 atoms): 284 s on 16 vCPUs (AMD EPYC).", "r²SCAN+rVV10 relaxations of a gas in our DFT code, with other functionals' single points, 6 runs (1 to 3 atoms): 29 to 1,029 s each on 8 vCPUs (AMD EPYC).", "relaxations with the treatment undone, on the learned potential PET-MAD-S (1.6): 28 s on 32 vCPUs (AMD EPYC).", "r²SCAN+rVV10 relaxations of the surfaces that products leave behind, in our DFT code, with other functionals' single points, 2 runs (59 to 71 atoms): 225 to 809 s each on 32 vCPUs (AMD EPYC, Intel Xeon).", "basin hopping on the learned potentials PET-MAD-XS and PET-MAD-S (1.6), 2 runs (72 atoms): 1,211 to 1,297 s each on 16 vCPUs (Intel Xeon).", "r²SCAN+rVV10 relaxations of a coverage's candidates in our DFT code, with other functionals' single points (72 atoms): 914 s on 32 vCPUs (AMD EPYC).", "relaxations with a learned potential, and not DFT (72 atoms): 2 s on one shared H100."]}